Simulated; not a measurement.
{"formula": "C20H10Cl2N2", "space_group": "C2/c", "property": "refractive index and optical absorption", "method": {"name": "r²SCAN+rVV10 by independent particles, moved to HSE06's gap, without excitons, local fields, phonons or spin–orbit coupling", "program": "dft", "known_error": "In our tests on three crystals of molecules or rare-gas atoms the refractive index was 6 to 9% too high, partly because their relaxed cells are denser than the measured ones."}, "notes": ["Local fields, which are strong in a molecule or a molecular ion, would lower the index most along its bonds, and can halve the birefringence.", "The onsets rest on HSE06's gap, which is too narrow in such crystals, and leave out excitons, which lower a real edge and so take back much of that error, or reverse it. In our two tests, that gap lay 0.3 and 0.4 eV above the measured edge of absorption.", "Coordinates of k are in the reciprocal axes of the conventional cell."], "caution": "The crystal's structure or ground state is in some doubt; see the notes after the results.", "structure": {"cell": {"a": 3.752, "b": 26.011, "c": 14.817, "beta": 95.67}, "sites": [["C", "8f", 0.0621, 0.1892, 0.2062], ["C", "8f", 0.0658, 0.0965, 0.2065], ["C", "8f", 0.0673, 0.0087, 0.2063], ["C", "8f", 0.0691, 0.0868, 0.7056], ["C", "8f", 0.1253, 0.1438, 0.1637], ["C", "8f", 0.1338, 0.0397, 0.6624], ["C", "8f", 0.1438, 0.1324, 0.6606], ["C", "8f", 0.1727, 0.4151, 0.4668], ["C", "8f", 0.2305, 0.3685, 0.424], ["C", "8f", 0.2389, 0.4605, 0.4233], ["H", "8f", 0.073, 0.4163, 0.533], ["H", "8f", 0.1063, 0.1692, 0.6924], ["H", "8f", 0.1761, 0.3324, 0.457], ["H", "8f", 0.1969, 0.4973, 0.4543], ["H", "8f", 0.2202, 0.1436, 0.097], ["N", "8f", 0.1329, 0.0522, 0.1644], ["Cl", "8f", 0.1394, 0.2464, 0.1525]], "relaxed_in": "r²SCAN+rVV10", "starting_structure": "a measured one from the Crystallography Open Database"}, "values": {"refractive_index_at_long_wavelengths": 2.06, "electronic_permittivity": 4.23, "refractive_index_at_589_nm": 2.26, "refractive_index_at_589_nm_by_polarisation": {"at 26° from a": 1.57, "at 21° from c": 2.29, "along b": 2.75}, "birefringence_at_long_wavelengths": 0.866, "birefringence_at_589_nm": 1.179, "abbe_number": null, "onset_of_direct_absorption_at_1_per_μm_eV": 2.4, "onset_above_band_gap_eV": 0.05, "onset_of_direct_absorption_at_10_per_μm_eV": 2.88, "direct_absorption_at_589_nm_per_μm": 0, "efficiency_of_an_ideal_solar_cell_0.5_μm_thick_by_direct_absorption_percent": 12.1}, "ground_state": {"method": "r²SCAN+rVV10", "program": "dft", "energy_above_hull_meV_per_atom": 284, "magnetic_order": "none"}, "notes_on_the_results": {"notes": ["Every transition is moved up by 0.60 eV, which makes the least direct gap 2.38 eV, as in HSE06. The band gap in HSE06 is 2.34 eV, and without phonons nothing is absorbed between the two.", "The transition across r²SCAN+rVV10's least direct gap, at the zone-boundary point k = (0.5, 0.5, 0), is weak: its Kane energy 2|p|²/m is 0.12 eV, as a mean over polarisations. The first transition at that point whose mean Kane energy is 1 eV or more lies 0.89 eV higher.", "Some polarisation reaches 1 per μm at 2.38 eV, and at 3.32 eV all of them do, a spread of 0.94 eV. The first polarisation lies at 4° from c and the last at 35° from a, 65° apart.", "Up to 9 eV, the mean ε₂, smoothed by 0.1 eV, has 6 peaks, of which the lowest in energy and the most prominent are 5.7 at 3.3 eV, 7.2 at 4.2 eV, 2.6 at 6.0 eV and 1.4 at 7.5 eV.", "The mean index rises by 0.2431 from 656 to 486 nm, for an Abbe number of 5.2, which doesn't count, since the crystal absorbs at or near those wavelengths.", "Sunlight (AM1.5G) offers 8.3 mA/cm² above the band gap of 2.34 eV, of which a film 500 nm thick on a mirror, with no reflection at its front, absorbs 6.5. With only the radiative loss of a perfect absorber with that gap, a film's efficiency would be 12.1%.", "The remaining notes are on the crystal's structure and ground state.", "Its volume ends 6% smaller than in the measured structure from which it began. The calculation leaves out thermal and zero-point expansion.", "In our tests on crystals of molecules, so narrow a gap in r²SCAN+rVV10 was typically 25 to 40% narrower than HSE06's, which may itself be too narrow."]}, "run_times": {"this_property": ["HSE06 single point with band energies (68 atoms, 15 k-points, bands at 6 k-points): 27 s on 32 vCPUs (AMD EPYC).", "r²SCAN+rVV10 single point with independent-particle optics (68 atoms, 45 k-points, 284 bands, k·p interpolation between the k-points): 58 s on 16 vCPUs (AMD EPYC).", "r²SCAN+rVV10 single point with independent-particle optics (68 atoms, 45 k-points, 1 k-point for the optics, 89 empty bands): 34 s on 16 vCPUs (AMD EPYC).", "Together these used 39 vCPU-minutes."]}}